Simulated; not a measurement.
{"step": "NO* → N* + O*", "face": "C54-TiSi₂(111)", "about": "Part of a network of reactions for the thermal atomic layer deposition of TiSi2 on itself. The slab was cut from the crystal at rev-vdW-DF2's lattice (a = 4.805, b = 8.267, c = 8.541 Å), and is 6.9 Å thick, with its lowest 42% of atoms held and Si outermost. In rev-vdW-DF2 it had the lowest surface energy of 26 endings of 9 low-index faces that aren't polar, each in its smallest cell, at chemical potentials midway between those of the film's equilibria with its two neighbouring solids. In rev-vdW-DF2's tests of this slab with Cl, CO and an adatom, a finer k-mesh than the energies' moved an energy of adsorption by up to 0.01 eV (1.1%), a wider cell (where the site was the same) by 0.006 eV (0.5%), and more held layers by 0.04 eV (3.5%), where the percentages are of those energies' mean size. The film is taken to be this form of the crystal, though it may grow in another, or be amorphous.", "method": "Plane-wave PAW DFT in our DFT code. rev-vdW-DF2 made the structures and vibrations, from starts that learned potentials proposed, and r²SCAN+rVV10, optB88-vdW and RPBE are single points on those structures. optB88-vdW is close kin to rev-vdW-DF2, so their agreement shows little, and RPBE has no dispersion, so it binds large fragments too weakly. A star marks what is adsorbed. Each fragment is alone in its cell on a clean face, where a film that grows is crowded and rough. Energies are electronic, with no zero-point energy unless they say so. The slab is Ti24Si48, with its lowest 30 atoms held, in a cell of 1.36 nm² by 20 Å, with a dipole correction. Its k-mesh is 2×2 shifted for structures and 3×3 for energies, which are extrapolated from a Gaussian smearing of 0.2 eV. Each energy had a search for lower electronic states. rev-vdW-DF2's also tested for a magnet, and the other methods have spin only where it found one. Wavenumbers are with the slab held still, so by the reduced mass the stretch of a bond to one of its atoms is too low, by up to about half where that atom is much the lighter. Reactants and products are each at their lowest found, and apart, from runs that aren't among those timed here. Atoms count as bonded within 1.22 times the sum of their covalent radii plus 0.1 Å, and hollows of different stacking aren't told apart.", "search": "The learned potential PET-MAD began 18 scans and 40 guesses with the bonds half made, and refined the lowest, which it also tried at 24 other places. Another learned potential climbed from 32 copies of the lowest tops. DFT tried 2 of the lowest paths, and a lower one may exist. Moves between sites and conformers are taken to be faster than the step. One calculator jumped between all these structures, which is the likely cause of any warning on its trajectory's energy.", "known_errors": ["Against 15 barriers of small molecules on Ru, Rh, Ir and NiAl, derived from measurements (three are those of functionals that match molecular beams, one of them RPBE), the mean absolute error was 0.41 eV (46% of the mean size) in rev-vdW-DF2, 0.50 (55%) in r²SCAN+rVV10, 0.35 (39%) in optB88-vdW and 0.16 (18%) in RPBE. On average rev-vdW-DF2 put the 7 from the gas 0.56 eV (77%) too low, the 5 splittings on the surface 0.29 eV (31%) too low and the 3 recombinations 0.28 eV (22%) too high. In rev-vdW-DF2, 29 differences between them of over 0.2 eV (0.87 on average) were 58% off, and 86% had the right sign. So rev-vdW-DF2 missed our pass mark (0.2 eV and 25%, with differences under 50% off and 85% right in sign). RPBE met it. Trends between faces are barely tested. No measured case had a halogen, a precursor or a large ligand, or was on Mo or a silicide.", "A random 162 steps were searched again on PET-MAD alone, about three times as hard and from another seed. In rev-vdW-DF2 its top was over 0.1 eV lower (about 14% of a typical barrier) in 24, and that much higher in 11. Only 10 of the lower ones were converged saddles that lead to the products, and those were at most 0.5 eV lower.", "As a test of the program alone, VASP made r²SCAN+rVV10 single points on the same structures for 1099 steps of smaller fragments without spin. Its barriers differed from our DFT code's by a mean 0.004 eV (0.6% of their mean size), and by at most 0.03."], "outcome": "The top is a saddle that was converged on DFT's forces, with a negative curvature along its mode. DFT relaxations from its two sides gave the structures before and after it. Those could stop at 0.05 eV/Å, so either may be a shelf and no true minimum.", "top_above_the_reactants_eV": {"rev-vdW-DF2": 0.06, "r²SCAN+rVV10": 0.1, "optB88-vdW": 0.02, "RPBE": 0.07, "range": "0.08 eV, of values near zero (0.08 eV without RPBE)"}, "reaction_energy_eV": {"rev-vdW-DF2": -3.05, "r²SCAN+rVV10": -3.26, "optB88-vdW": -3.11, "RPBE": -3.04, "range": "0.22 eV, 7% of their mean size (0.21 eV without RPBE)", "signs": "agree"}, "rates": {"about": "By transition-state theory, at kT/h over the highest in free energy of the top and the two sides, with no tunnelling, diffusion or count of equivalent paths. Where two fragments meet, a constant is per site, and is to be multiplied by both coverages. The adsorbate's atoms vibrate harmonically on a rigid slab, with imaginary modes and those under 50 cm⁻¹ raised to that, which understates the entropy of what is loosely bound.", "°C": [200, 300, 400], "forward": {"rev-vdW-DF2_zero_point_change_to_the_top_eV": -0.04, "rev-vdW-DF2_prefactor_over_the_top_at_300_°C_per_s": "9.5e+12", "log10_rate_constant_per_s": {"rev-vdW-DF2": [12.7, 12.8, 12.9], "r²SCAN+rVV10": [12.3, 12.4, 12.5], "optB88-vdW": [13.0, 13.1, 13.1], "RPBE": [12.6, 12.7, 12.8], "range": [0.7, 0.7, 0.6], "range_without_RPBE": [0.7, 0.7, 0.6]}}, "backward": {"rev-vdW-DF2_zero_point_change_to_the_top_eV": -0.04, "rev-vdW-DF2_prefactor_over_the_top_at_300_°C_per_s": "7.1e+12", "log10_rate_constant_per_s": {"rev-vdW-DF2": [-19.8, -14.1, -10.0], "r²SCAN+rVV10": [-22.6, -16.4, -12.0], "optB88-vdW": [-20.2, -14.4, -10.2], "RPBE": [-20.0, -14.2, -10.2], "range": [2.8, 2.3, 2.0], "range_without_RPBE": [2.8, 2.3, 2.0]}}}, "in_rev-vdW-DF2": {"apart": {"NO*": "N to 1 Si and 2 Ti; O to 1 Si and 1 Ti", "N*": "N to 2 Si and 2 Ti", "O*": "O to 1 Si and 1 Ti"}, "along_the_path": {"before": {"eV_against_the_top_on_the_structures_mesh": -0.06, "parting_N1–O2_Å": 1.48, "bonded": "N to 1 Si and 2 Ti; O to 1 Si and 1 Ti"}, "top": {"eV_against_the_top_on_the_structures_mesh": 0.0, "parting_N1–O2_Å": 1.66, "bonded": "N to 1 Si and 2 Ti; O to 1 Si and 1 Ti"}, "after": {"eV_against_the_top_on_the_structures_mesh": -2.19, "parting_N1–O2_Å": 2.86, "bonded": "N to 2 Si and 3 Ti; O to 1 Si and 1 Ti"}}, "at_the_top": {"bonds_to_the_slab_Å": {"N1–Si(s)": [1.77], "N1–Ti(s)": [2.05, 2.16], "O2–Si(s)": [1.74], "O2–Ti(s)": [2.1]}, "own_bonds_Å": {"N1–O2": 1.66}, "bader_charge_e": -2.27, "bader_charges_e": {"N1": -1.24, "O2": -1.03}, "work_function_eV": {"clean": 4.68, "with_it": 4.75}, "d_band_centre_of_the_bonded_atoms_when_clean_eV": 1.08, "largest_move_of_a_slab_atom_Å": 0.36, "wavenumbers_cm-1": "420i 281 286 353 549 646", "structure_Å": "N1 0.00 0.00 0.03; O2 -0.66 -1.38 0.68; Ti(s) 1.08 -0.02 -1.71; Ti(s) -1.83 -0.66 -0.91; Si(s) -0.70 1.60 0.31; Si(s) 0.01 -2.44 -0.53"}}, "run_times": ["a search for a fragment's poses with the learned potential PET-MAD (74 atoms): 120 s on 16 vCPUs (AMD EPYC).", "a search for a step's saddles with the learned potential PET-MAD (74 atoms): 520 s on 16 vCPUs (AMD EPYC).", "rev-vdW-DF2 search for a saddle and its ends in our DFT code, with the learned potential PET-MAD choosing the steps (74 atoms): 402 s on 16 vCPUs (Intel Xeon).", "rev-vdW-DF2 relaxation of a slab in our DFT code (72 atoms): 25 s on 16 vCPUs (AMD EPYC).", "rev-vdW-DF2 single point on a slab in our DFT code, with a search for lower electronic states, 3 runs (72 to 74 atoms): 29 to 343 s each on 16 vCPUs (AMD EPYC).", "r²SCAN+rVV10 single point on a slab in our DFT code, with a search for lower electronic states, 2 runs (72 to 74 atoms): 90 to 91 s each on 16 vCPUs (AMD EPYC).", "optB88-vdW single point on a slab in our DFT code, with a search for lower electronic states, 2 runs (72 to 74 atoms): 30 to 37 s each on 16 vCPUs (AMD EPYC).", "RPBE single point on a slab in our DFT code, with a search for lower electronic states, 2 runs (72 to 74 atoms): 27 to 28 s each on 16 vCPUs (AMD EPYC).", "searches for saddles and their ends with a learned potential, and not DFT (74 atoms): 19 s on one shared H100.", "rev-vdW-DF2 force constants of an adsorbate by finite differences in our DFT code (74 atoms): 121 s on 16 vCPUs (AMD EPYC)."]}